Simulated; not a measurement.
{"formula": "Mg14CoAlO16", "space_group": "Pmmm", "property": "refractive index and optical absorption", "method": {"name": "r²SCAN+U by independent particles, moved to HSE06's gap, without excitons, local fields, phonons or spin–orbit coupling", "program": "dft", "known_error": "We have no test on magnets, and in our tests on 54 other crystals with direct gaps over 1.2 eV, it missed the refractive index measured below the gap by 3% on average."}, "notes": ["In a magnet one shift for all transitions is crude, and those within an ion's own shell, which colour many such crystals, are missing.", "The onsets share the error of HSE06's gap. In our tests on 44 magnetic insulators of 3d metals, HSE06 missed the measured gap, mostly an edge of absorption, by 0.7 eV on average, and was usually too wide.", "The remaining notes are on the crystal's structure and ground state.", "In our tests on oxides, the gap in r²SCAN with a U missed measured ones by 0.5 eV on average, and was about as often too wide as too narrow.", "r²SCAN+U can choose the wrong magnetic order, or give one to a crystal that really has none."], "caution": "Some of these results are doubtful; see the notes after them.", "structure": {"cell": {"a": 4.193, "b": 8.397, "c": 8.416}, "sites": [["Mg", "1a", 0, 0, 0], ["Mg", "1c", 0, 0, 0.5], ["Mg", "2o", 0.5, 0.2537, 0], ["Mg", "2p", 0.5, 0.2504, 0.5], ["Mg", "2s", 0.5, 0, 0.2479], ["Mg", "2t", 0.5, 0.5, 0.2434], ["Mg", "4u", 0, 0.2522, 0.2448], ["Co", "1e", 0, 0.5, 0], ["Al", "1g", 0, 0.5, 0.5], ["O", "1b", 0.5, 0, 0], ["O", "1d", 0.5, 0, 0.5], ["O", "1f", 0.5, 0.5, 0], ["O", "1h", 0.5, 0.5, 0.5], ["O", "2m", 0, 0.2384, 0], ["O", "2n", 0, 0.2644, 0.5], ["O", "2q", 0, 0, 0.2559], ["O", "2r", 0, 0.5, 0.2811], ["O", "4v", 0.5, 0.2512, 0.2511]], "relaxed_in": "r²SCAN+U (U = 2.3 eV on Co)", "starting_structure": "a calculated one from the Materials Project"}, "values": {"refractive_index_at_long_wavelengths": 1.75, "electronic_permittivity": 3.06, "refractive_index_at_589_nm": 1.77, "refractive_index_at_589_nm_by_polarisation": {"along a": 1.78, "along b": 1.77, "along c": 1.76}, "birefringence_at_long_wavelengths": 0.009, "birefringence_at_589_nm": 0.011, "abbe_number": null, "onset_of_direct_absorption_at_1_per_μm_eV": 5.29, "onset_above_band_gap_eV": 3.13, "onset_of_direct_absorption_at_10_per_μm_eV": 6.19, "direct_absorption_at_589_nm_per_μm": 0, "efficiency_of_an_ideal_solar_cell_0.5_μm_thick_by_direct_absorption_percent": 0.3}, "ground_state": {"method": "r²SCAN+U", "program": "dft", "energy_above_hull_meV_per_atom": 62, "magnetic_order": "antiferromagnetic"}, "notes_on_the_results": {"notes": ["Every transition is moved up by 0.44 eV, which makes the least direct gap 2.19 eV, as in HSE06. The band gap in HSE06 is 2.16 eV, and without phonons nothing is absorbed between the two. The calculated cell, of 64 atoms, is nearly 32 copies of a smaller one, whose bands it folds together, so the least direct gap here may be an indirect gap of that smaller cell.", "The transition across r²SCAN+U's least direct gap is forbidden or nearly so: its Kane energy 2|p|²/m is under 0.01 eV. No transition at that point up to 3.0 eV higher has a mean Kane energy of 1 eV.", "Direct absorption that is under 1 per μm, but can still matter in a thick piece, begins at the least direct gap of 2.19 eV.", "Some polarisation reaches 1 per μm at 4.37 eV, but from 4.46 to 5.24 eV none does, and only at 5.34 eV do they all. By axis, it is first reached at 4.37 eV along a, 5.34 eV along b and 5.26 eV along c. In between, the strongest absorption falls back to 0.70 per μm, at 4.66 eV.", "The mean index rises by 0.0152 from 656 to 486 nm, for an Abbe number of 50.7, which doesn't count, since the crystal absorbs at or near those wavelengths.", "Sunlight (AM1.5G) offers 11.3 mA/cm² above the band gap of 2.16 eV, of which a film 500 nm thick on a mirror, with no reflection at its front, absorbs 0.2. With only the radiative loss of a perfect absorber with that gap, a film's efficiency would be 0.3%.", "A weaker band lies below the main absorption, and the onset at 1 per μm may be either's.", "The remaining notes are on the crystal's structure and ground state.", "The lowest calculated mixture of competing phases rests on the fitted energy of Co, with which that metal's compounds are usually off by 0.1 eV for each of its atoms, and seldom by over 0.3. Alloys and other metal-rich compounds of Co are left out in r²SCAN+U, and one of them might lower the mixture."]}, "run_times": {"this_property": ["HSE06 single point, 2 runs (64 atoms, 2×2×2 k-mesh, spin-polarised): 46 to 48 s each on 16 vCPUs (AMD EPYC).", "PBEsol+U single point (64 atoms, 9 k-points, spin-polarised): 19 s on 4 vCPUs (AMD EPYC).", "r²SCAN+U single point with independent-particle optics (64 atoms, 96 k-points, 48-point k-mesh for the optics, 414 bands, k·p interpolation between the k-points, spin-polarised): 3.1 min on 16 vCPUs (AMD EPYC).", "r²SCAN+U single point with independent-particle optics (64 atoms, 96 k-points, 1 k-point for the optics, 92 empty bands, spin-polarised): 84 s on 16 vCPUs (AMD EPYC).", "Together these used 99 vCPU-minutes."]}}